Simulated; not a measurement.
{"formula": "InBrCl4", "space_group": "C2/c", "property": "band gap", "method": {"name": "HSE06, without phonons or spin–orbit coupling, but for the values that name the coupling", "program": "dft", "known_error": "In our tests on 31 oxides and halides of Zn, Cd, Ga, In, Ge, Sn or Sb, HSE06's gap was nearly always narrower than the measured one, by 0.55 eV on average."}, "notes": ["HSE06's band edges were sought on its k-mesh, at points where the ground state's bands lie at or near their edges, and where its own levels pointed to a narrower gap. So a place that symmetry doesn't fix is usually taken from those bands, and is only rough.", "Coordinates of k are in the reciprocal axes of the conventional cell."], "values": {"band_gap_eV": 3.78, "gap_type": "indirect", "valence_top_at": "near k = (0.02, 0.88, 0.18)", "conduction_bottom_at": "near k = (0.42, 0, 0.08)", "least_direct_gap_eV": 3.97, "least_direct_gap_at": "near k = (0.06, 0.99, 0.17)", "band_gap_with_spin_orbit_eV": 3.75}, "structure": {"cell": {"a": 7.192, "b": 16.992, "c": 6.362, "beta": 97.05}, "sites": [["In", "4e", 0, 0.0538, 0.25], ["Br", "4e", 0, 0.6583, 0.25], ["Cl", "8f", 0.1798, 0.1629, 0.0935], ["Cl", "8f", 0.2072, 0.048, 0.5988]], "relaxed_in": "r²SCAN+rVV10", "starting_structure": "a calculated one from the Alexandria database"}, "ground_state": {"method": "r²SCAN+rVV10", "program": "dft", "energy_above_hull_meV_per_atom": 52, "band_gap_eV": 2.82, "magnetic_order": "none"}, "notes_on_the_results": {"notes": ["The gap with spin–orbit coupling is HSE06's, less the 0.03 eV that the coupling takes from the gap in r²SCAN on this structure."]}, "run_times": {"this_property": ["HSE06 single point with band energies (12 atoms, 32 k-points, bands at 9 k-points): 33 s on 16 vCPUs (Intel Xeon).", "r²SCAN single point, 2 runs (12 atoms): 11 s (24 k-points) and 25 s (120 k-points) on 4 vCPUs (Intel Xeon).", "r²SCAN single point with band energies, 2 runs (12 atoms, 24 k-points): 10 s (bands at 81 k-points) and 13 s (bands at 45 k-points) on 16 vCPUs (Intel Xeon).", "r²SCAN single point with band energies (12 atoms, 24 k-points, bands at 35 k-points): 28 s on 4 vCPUs (Intel Xeon).", "r²SCAN+SOC single point with band energies (12 atoms, 24 k-points, with a search for the band edges over many further k-points): 18 s on 16 vCPUs (Intel Xeon).", "Together these used 24 vCPU-minutes.", "Of these, the runs added for a study of the band edges with spin–orbit coupling (methods run: r²SCAN, r²SCAN+SOC) used 15 vCPU-minutes.", "A calculation may also rest on runs that weren't added for it."]}}